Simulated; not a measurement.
{"formula": "Cu3O2", "space_group": "R-3m", "property": "relaxed structure and formation energy", "method": {"name": "r²SCAN", "program": "dft", "known_error": "On oxides and halides in our tests, it missed measured formation enthalpies by 0.07 eV per atom and volumes by 1% on average. Its competing phases and elements may have used one too. Put on one zero, their energies agreed within 0.13 meV per atom in nine of ten, but about one magnetic run in fifty ended in another state."}, "notes": ["A learned potential took the relaxation's first steps, and DFT finished it. No distortion of lower symmetry was looked for, except any that an order of spins or orbitals brings, so the crystal may be unstable against one.", "The hull is built from a list of measured and predicted phases of these elements, in the same method. Most of those were relaxed by a learned potential and then loosely by DFT, which in a few left the potential's cell as it was.", "In our tests the cohesive energies of 22 transition metals missed by 0.4 eV per atom on average, and a compound carries its elements' errors in proportion.", "The states at the Fermi level are averaged over about 0.1 eV.", "The formation energy is relative to fcc Cu and O₂ molecules.", "r²SCAN binds monovalent Cu in oxides too weakly against divalent Cu and the metal, by about 0.1 eV for each Cu atom in our test against measurement. So it makes Cu₂O unstable against CuO and Cu, though the real one is stable.", "Without a U, r²SCAN can turn an insulating oxide or halide with moments into a metal."], "caution": "Some of these results are doubtful; see the notes after them.", "structure": {"cell": {"a": 5.843, "c": 6.37}, "sites": [["Cu", "9d", 0.5, 0, 0.5], ["O", "6c", 0, 0, 0.2688]], "relaxed_in": "r²SCAN", "before_relaxation": {"source": "a calculated one from the Alexandria database", "space_group": "R-3m", "cell": {"a": 5.908, "c": 6.478}, "sites": [["Cu", "9d", 0.5, 0, 0.5], ["O", "6c", 0, 0, 0.268]]}}, "values": {"formation_energy_eV_per_atom": -0.488, "energy_above_hull_meV_per_atom": 129, "cohesive_energy_eV_per_atom": 3.96, "band_gap_eV": 0.0, "states_at_fermi_level_per_eV_per_atom": 0.19, "unenhanced_sommerfeld_coefficient_mJ_per_K2_per_mol_of_atoms": 0.45, "density_g_per_cm3": 5.89, "volume_Å3_per_atom": 12.55, "magnetic_order": "ferromagnetic", "kind_of_order_is_decided_in_this_method": true, "net_moment_μB_per_formula_unit": 0.96, "dimensions_of_bonding": 3, "is_polar": false, "nearest_neighbours_Å": {"Cu–O": 1.81}, "neighbours": {"Cu": "2 O at 1.81 Å (180° apart) and 8 Cu (4 at 2.71 and 4 at 2.92 Å)", "O": "3 Cu at 1.81 Å"}, "lowest_mixture_of_other_formulas": [{"formula": "CuO", "space_group": "C2/c", "share_of_atoms": 0.8, "formation_energy_eV_per_atom": -0.771, "structure_is_from": "the Materials Project"}, {"formula": "Cu", "share_of_atoms": 0.2}], "energy_above_that_mixture_meV_per_atom": 129}, "notes_on_the_results": {"notes": ["Another structure of this formula, one from the Materials Project in space group I4/mmm, lies 66 meV per atom above the crystal.", "DFT often gives a metal weak moments that the real one lacks, so this one's may not be real.", "Its electrons could fill whole bands, but these overlap the next by at least 1.19 eV."]}, "run_times": {"relaxation_and_ground_state": ["The learned potential PET-MAD, first guess at the structure, which DFT may not use (5 atoms): 20 s on 4 vCPUs (AMD EPYC).", "r²SCAN single point, 9 runs: from 6 s (5 atoms, 540 k-points, light settings) to 14 s (5 atoms, 1,458 k-points, spin-polarised) on 4 vCPUs, summing to 86 s.", "r²SCAN single point, 5 runs (spin-polarised): from 10 s (10 atoms, 7×7×7 k-mesh, light settings) to 20 s (10 atoms, 9×9×9 k-mesh) on 16 vCPUs (AMD EPYC), summing to 67 s.", "r²SCAN relaxation (5 atoms, 686 k-points, spin-polarised, 7 steps): 12 s on 4 vCPUs (AMD EPYC 9R45).", "r²SCAN relaxation (10 atoms, 9×9×9 k-mesh, spin-polarised, 6 steps): 20 s on 16 vCPUs (AMD EPYC).", "r²SCAN single point with band energies, 4 runs (5 atoms, 1,458 k-points, spin-polarised): from 14 s (bands at 4 k-points) to 85 s (bands at 371 k-points) on 4 vCPUs, summing to 2.1 min.", "Together these used 40 vCPU-minutes."]}}